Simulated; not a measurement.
{"formula": "SrIn2P2", "space_group": "P2_1/m", "property": "relaxed structure and formation energy", "method": {"name": "r²SCAN+rVV10", "program": "dft"}, "notes": ["A learned potential took the relaxation's first steps, and DFT finished it. No distortion of lower symmetry was looked for, except any that an order of spins or orbitals brings, so the crystal may be unstable against one.", "The hull is built from a list of measured and predicted phases of these elements, in the same method. Most of those were relaxed by a learned potential and then loosely by DFT, which in a few left the potential's cell as it was.", "A label such as Sr1 counts that element's sites, in the structure's order.", "The formation energy is relative to fcc Sr (ferromagnetic in r²SCAN+rVV10, unlike the real metal; the moments lower that metal by about 8 meV per Sr atom), fcc In and black P (measured enthalpies usually start from red P or else from white P, which lies higher)."], "caution": "Some of these results are doubtful; see the notes after them.", "structure": {"cell": {"a": 9.78, "b": 4.121, "c": 12.813, "beta": 94.15}, "sites": [["Sr", "2e", 0.0588, 0.25, 0.344], ["Sr", "2e", 0.6481, 0.25, 0.9055], ["In", "2e", 0.0388, 0.25, 0.9034], ["In", "2e", 0.2645, 0.25, 0.7847], ["In", "2e", 0.4561, 0.25, 0.3349], ["In", "2e", 0.6928, 0.25, 0.4662], ["P", "2e", 0.1268, 0.25, 0.1038], ["P", "2e", 0.1622, 0.25, 0.5896], ["P", "2e", 0.5816, 0.25, 0.1557], ["P", "2e", 0.708, 0.25, 0.6687]], "relaxed_in": "r²SCAN+rVV10", "before_relaxation": {"source": "a guess, made by putting other elements into another crystal's structure, and relaxing or resizing it with learned potentials", "space_group": "P2_1/m", "cell": {"a": 9.877, "b": 4.137, "c": 12.839, "beta": 94.26}, "sites": [["Sr", "2e", 0.0628, 0.25, 0.3487], ["Sr", "2e", 0.6549, 0.25, 0.906], ["In", "2e", 0.0449, 0.25, 0.9068], ["In", "2e", 0.2706, 0.25, 0.791], ["In", "2e", 0.4565, 0.25, 0.3367], ["In", "2e", 0.6951, 0.25, 0.4623], ["P", "2e", 0.1182, 0.25, 0.1096], ["P", "2e", 0.162, 0.25, 0.5957], ["P", "2e", 0.5748, 0.25, 0.155], ["P", "2e", 0.706, 0.25, 0.6658]]}}, "values": {"formation_energy_eV_per_atom": -0.729, "energy_above_hull_meV_per_atom": 52, "cohesive_energy_eV_per_atom": 3.6, "band_gap_eV": 0.74, "gap_is_direct": true, "least_direct_gap_eV": 0.74, "density_g_per_cm3": 4.89, "volume_Å3_per_atom": 25.75, "magnetic_order": "none", "dimensions_of_bonding": 3, "is_polar": false, "nearest_neighbours_Å": {"In–P": 2.59, "Sr–P": 3.02}, "neighbours": {"Sr1": "6 P at 3.09 to 3.23 Å", "Sr2": "6 P at 3.02 to 3.32 Å [SrP₆ octahedron, angles 77 to 103°]", "In1, In2, In3 and In4": "3 P at 2.59 to 2.68 Å and 1 In at 2.76 to 2.77 Å [InP₃, with angles of 101 to 117°]", "P1, P2 and P3": "3 In at 2.62 to 2.68 Å and 3 Sr at 3.02 to 3.32 Å", "P4": "3 In (1 at 2.59 and 2 at 2.61 Å) and 3 Sr (2 at 3.09 and 1 at 3.13 Å)"}, "shortest_distances_of_other_pairs_Å": {"Sr–In": 3.78}, "lowest_mixture_of_other_formulas": [{"formula": "Sr3In2P4", "space_group": "Pnnm", "share_of_atoms": 0.6, "formation_energy_eV_per_atom": -1.025, "structure_is_from": "the Materials Project"}, {"formula": "InP", "space_group": "F-43m", "share_of_atoms": 0.267, "formation_energy_eV_per_atom": -0.353, "structure_is_from": "the Materials Project"}, {"formula": "In", "share_of_atoms": 0.133}], "energy_above_that_mixture_meV_per_atom": -20}, "measured": ["Measured on SrIn2P2 (P63/mmc): volume 25.86 Å³/atom (90 K, diffraction)."], "notes_on_the_results": {"notes": ["Through its 6 P, each Sr shares edges with 6 Sr and 4 In, and corners with 10 In. Through its 3 P, In1 shares edges with 1 Sr and 2 In, and corners with 7 Sr and 2 In (In–P–In 104°). Through its 3 P, In2 shares an edge with 1 Sr, and corners with 7 Sr and 6 In (In–P–In 92 to 103°). Through their 3 P, In3 and In4 each share edges with 3 Sr, and corners with 3 Sr and 6 In (In–P–In 90 to 104°).", "The crystal lies 52 meV per atom above another structure of this formula, a measured one (COD 2017324) in space group P6_3/mmc. That structure has a formation energy of −0.781 eV per atom and 26.0 Å³ per atom, and is listed with 10 atoms in its primitive cell. On its own mesh of k-points, that structure's gap is 0.8 eV in r²SCAN+rVV10 (a full calculation, which looks between those k-points, may find it up to 1 eV narrower, or closed).", "No moments survive from a start with parallel spins.", "The band gap is direct, at the zone-boundary point k = (0.5, 0, −0.5). Here k is in the reciprocal axes of the conventional cell.", "At its size, the gap in r²SCAN+rVV10 is typically 20 to 40% too narrow, by our tests, and can be under half the real one."], "on_the_method": {"known_error": "On compounds with a large volume per atom in our tests, it missed measured formation enthalpies by 0.06 eV per atom and volumes by 1.7% on average. Its competing phases and elements may have used any of our builds. Put on one zero, their energies agreed within 0.13 meV per atom in nine of ten, but about one magnetic run in fifty ended in another state."}}, "run_times": {"relaxation_and_ground_state": ["The learned potential PET-MAD, first guess at the structure, which DFT may not use (20 atoms): 18 s on 4 vCPUs (Intel Xeon).", "r²SCAN+rVV10 single point, 2 runs (20 atoms): 11 s (20 k-points, spin-polarised) and 19 s (84 k-points) on 16 vCPUs (AMD EPYC).", "r²SCAN+rVV10 relaxation (20 atoms, 36 k-points, 6 steps): 13 s on 16 vCPUs (AMD EPYC).", "r²SCAN+rVV10 single point with band energies, 3 runs (20 atoms, 48 k-points): from 10 s (bands at 10 k-points) to 25 s (bands at 99 k-points) on 16 vCPUs (AMD EPYC), summing to 49 s.", "Together these used 26 vCPU-minutes."]}}